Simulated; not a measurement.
{"formula": "C8H14O12Sr2", "space_group": "P2_1/c", "property": "band gap", "method": {"name": "HSE06, without phonons or spin–orbit coupling, but for the values that name the coupling", "program": "dft"}, "notes": ["Coordinates of k are in the reciprocal axes of the conventional cell."], "structure": {"cell": {"a": 8.65, "b": 7.818, "c": 12.56, "beta": 127.55}, "sites": [["Sr", "4e", 0.1131, 0.0436, 0.3925], ["H", "4e", 0.0179, 0.573, 0.6196], ["H", "4e", 0.302, 0.6285, 0.609], ["H", "4e", 0.2901, 0.673, 0.3041], ["H", "4e", 0.3349, 0.0933, 0.1156], ["H", "4e", 0.3234, 0.5457, 0.2232], ["H", "4e", 0.3438, 0.1206, 0.8908], ["H", "4e", 0.4785, 0.2355, 0.5005], ["C", "4e", 0.0251, 0.1967, 0.0991], ["C", "4e", 0.0628, 0.016, 0.076], ["C", "4e", 0.2807, 0.5086, 0.6444], ["C", "4e", 0.4096, 0.5274, 0.7963], ["O", "4e", 0.015, 0.7208, 0.3208], ["O", "4e", 0.0305, 0.1835, 0.5342], ["O", "4e", 0.265, 0.5559, 0.2706], ["O", "4e", 0.3367, 0.5959, 0.848], ["O", "4e", 0.3481, 0.2161, 0.9427], ["O", "4e", 0.4145, 0.5179, 0.137]], "relaxed_in": "r²SCAN+rVV10", "starting_structure": "a measured one from the Crystallography Open Database"}, "values": {"band_gap_eV": 6.59, "gap_type": "indirect", "valence_top_at": "zone-boundary point k = (0, 0.5, 0.5)", "conduction_bottom_at": "zone-boundary point k = (0.5, 0, 0)", "least_direct_gap_eV": 6.63, "least_direct_gap_at": "zone-boundary point k = (0.5, 0, 0)", "band_gap_with_spin_orbit_eV": 6.59}, "ground_state": {"method": "r²SCAN+rVV10", "program": "dft", "energy_above_hull_meV_per_atom": 71, "band_gap_eV": 5.29, "magnetic_order": "none"}, "notes_on_the_results": {"notes": ["Spin–orbit coupling doesn't change the gap in r²SCAN on this structure, and so is taken not to change HSE06's."], "on_the_method": {"known_error": "In our tests on 19 crystals other than halides to which it gave over 6 eV, HSE06 missed the measured gap, mostly an edge of absorption, by 0.65 eV on average, and was usually too narrow."}}, "run_times": {"this_property": ["HSE06 single point with band energies (72 atoms, 8 k-points, bands at 4 k-points): 49 s on 16 vCPUs (AMD EPYC).", "r²SCAN single point, 2 runs (72 atoms): 10 s (18 k-points) and 21 s (60 k-points) on 16 vCPUs (AMD EPYC).", "r²SCAN single point with band energies, 3 runs (72 atoms, 18 k-points): from 13 s (bands at 10 k-points) to 27 s (bands at 46 k-points) on 16 vCPUs (AMD EPYC), summing to 54 s.", "r²SCAN+SOC single point with band energies (72 atoms, 18 k-points, with a search for the band edges over many further k-points): 36 s on 16 vCPUs (AMD EPYC).", "Together these used 45 vCPU-minutes.", "Of these, the runs added for a study of the band edges with spin–orbit coupling (methods run: r²SCAN, r²SCAN+SOC) used 32 vCPU-minutes.", "A calculation may also rest on runs that weren't added for it."]}}